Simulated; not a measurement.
{"formula": "ScHfRuCu", "space_group": "P4mm", "property": "Mössbauer parameters", "of": {"nucleus": "99Ru"}, "method": {"name": "r²SCAN", "program": "dft", "known_error": "In our tests its isomer shifts missed 11 measured ones by 0.06 mm/s on average, of a range of 1.9."}, "notes": ["The parameters are for atoms at rest. Velocities are for the γ ray of 89.4 keV. The coupling is eQVzz, for the excited level's tabulated quadrupole moment Q of +231 mb (Stone, IAEA, INDC(NDS)-0833, 2021).", "The isomer shift is against Ru metal, from the density at the nucleus by a straight line that is fitted to the measured shifts of 11 sites. Four of those are complex ions, which we calculated in salts of our own choice. We haven't compared this nucleus's calculated couplings with measured ones.", "Spin–orbit coupling is left out, which can move the gradients at and beside Hf. In our tests it moved some heavy elements' by next to nothing, and Bi's in Bi₂Se₃ by over half."], "values": {"sites": {"Ru": {"isomer_shift_mm_per_s": -0.01, "quadrupole_coupling_mm_per_s": 0.31, "Vzz_1e21_V_per_m2": 4.02, "asymmetry": 0, "Vzz_axis": "along c"}}}, "structure": {"cell": {"a": 3.231, "c": 6.458}, "sites": [["Sc", "1a", 0, 0, 0], ["Hf", "1a", 0, 0, 0.4912], ["Ru", "1b", 0.5, 0.5, 0.2575], ["Cu", "1b", 0.5, 0.5, 0.7423]], "relaxed_in": "r²SCAN", "starting_structure": "a calculated one from the Alexandria database"}, "ground_state": {"method": "r²SCAN", "program": "dft", "energy_above_hull_meV_per_atom": 74, "magnetic_order": "none"}, "notes_on_the_results": {"notes": ["By Löwdin's projections, Ru's d orbitals hold 7.50 electrons, and dxy + dx²−y² − (dxz + dyz)/2 − dz² is −0.06, with z along the axis of Vzz. These counts move charge from anions to cations, so they compare only between sites with like neighbours, and to about 0.03 electron. A positive imbalance makes Vzz more positive, but uneven p orbitals, which aren't counted, often outweigh it."]}, "run_times": {"this_property": ["r²SCAN single point with electric field gradients (4 atoms, 14,872 k-points): 33 s on 16 vCPUs (AMD EPYC).", "r²SCAN single point with electric field gradients (4 atoms, 5,776 k-points): 37 s on 4 vCPUs (AMD EPYC).", "r²SCAN single point (4 atoms, 3,150 k-points): 36 s on 4 vCPUs (AMD EPYC).", "Together these used 14 vCPU-minutes."]}}